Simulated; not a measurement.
{"formula": "CsScSn2F8", "space_group": "P-1", "property": "band gap", "method": {"name": "HSE06, without phonons or spin–orbit coupling, but for the values that name the coupling", "program": "dft"}, "notes": ["The change that spin–orbit coupling makes to the gap is from HSE06 made self-consistent with it.", "Coordinates of k are in the reciprocal axes of the conventional cell."], "caution": "The crystal's structure or ground state is in some doubt; see the notes after the results.", "structure": {"cell": {"a": 5.506, "b": 5.266, "c": 8.024, "alpha": 85.87, "beta": 92.4, "gamma": 84.2}, "sites": [["Cs", "1a", 0, 0, 0], ["Sc", "1b", 0, 0, 0.5], ["Sn", "2i", 0.4579, 0.4872, 0.289], ["F", "2i", 0.0946, 0.7115, 0.3565], ["F", "2i", 0.2534, 0.8592, 0.6839], ["F", "2i", 0.2568, 0.1908, 0.3835], ["F", "2i", 0.293, 0.4191, 0.0708]], "relaxed_in": "r²SCAN", "starting_structure": "a calculated one from the Alexandria database"}, "values": {"band_gap_eV": 4.07, "gap_type": "indirect", "valence_top_at": "zone-boundary point k = (0.5, 0.5, 0)", "conduction_bottom_at": "Γ", "least_direct_gap_eV": 4.35, "least_direct_gap_at": "zone-boundary point k = (0.5, 0.5, 0)", "band_gap_with_spin_orbit_eV": 4.05, "least_direct_gap_with_spin_orbit_eV": 4.32}, "ground_state": {"method": "r²SCAN", "program": "dft", "energy_above_hull_meV_per_atom": 46, "band_gap_eV": 3.4, "band_gap_with_spin_orbit_eV": 3.38, "magnetic_order": "none"}, "notes_on_the_results": {"notes": ["The remaining notes are on the crystal's structure and ground state.", "The crystal's relaxation moved far from the starting structure."], "on_the_method": {"known_error": "In our tests on ten ionic halides to which it gave 4 to 6 eV, HSE06 was 1.1 to 2.6 eV narrower than the measured band gap."}}, "run_times": {"this_property": ["HSE06 single point with band energies, 2 runs (12 atoms): 7 s (18 k-points, bands at 1 k-point) and 21 s (24 k-points, bands at 4 k-points) on 16 vCPUs.", "HSE06+SOC single point with band energies (12 atoms, 18 k-points, bands at 1 k-point): 63 s on 16 vCPUs (Intel Xeon).", "Together these used 24 vCPU-minutes."]}}